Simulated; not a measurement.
{"formula": "Zr2WO4(PO4)2", "space_group": "Pbcn", "property": "electric field gradients and quadrupole couplings", "method": {"name": "r²SCAN", "program": "dft", "known_error": "In our tests on 74 crystals, 83 quadrupole couplings of various elements lay typically 10% from the measured ones, and within 25% four times in five, though small ones can be far off."}, "notes": ["The gradients are for atoms at rest. Vzz is the tensor's principal value of largest size. A coupling is the size of eQVzz/h, for the isotope's tabulated quadrupole moment Q (Stone, IAEA, INDC(NDS)-0833, 2021). A site's number counts its element's sites in the structure's order.", "Spin–orbit coupling is left out, which can move the gradients at and beside W. In our tests it moved some heavy elements' by next to nothing, and Bi's in Bi₂Se₃ by over half.", "We haven't compared a gradient at W with measurement, so the known error doesn't cover it.", "The remaining notes are on the crystal's structure and ground state.", "In a wide-gap oxide of Ti, V, Nb, Ta, Mo or W, the gap in r²SCAN is typically 0 to 15% below the measured edge of absorption, by our tests."], "caution": "Some of these results are doubtful; see the notes after them.", "values": {"sites": {"Zr": {"Vzz_1e21_V_per_m2": -5.06, "asymmetry": 0.22, "isotope": "91Zr", "quadrupole_coupling_size_MHz": 21.5, "highest_NQR_line_MHz": 6.4}, "W": {"Vzz_1e21_V_per_m2": 3.6, "asymmetry": 0.39}, "P": {"Vzz_1e21_V_per_m2": 0.4, "asymmetry": 0.88}, "O1": {"Vzz_1e21_V_per_m2": 9.36, "asymmetry": 0.03, "Vzz_axis": "towards a neighbouring P", "isotope": "17O", "quadrupole_coupling_size_MHz": 5.79, "highest_NQR_line_MHz": 1.74}, "O2": {"Vzz_1e21_V_per_m2": 3.13, "asymmetry": 0.1, "Vzz_axis": "towards a neighbouring W", "isotope": "17O", "quadrupole_coupling_size_MHz": 1.94, "highest_NQR_line_MHz": 0.58}, "O3": {"Vzz_1e21_V_per_m2": 2.68, "asymmetry": 0.05, "Vzz_axis": "towards a neighbouring W", "isotope": "17O", "quadrupole_coupling_size_MHz": 1.66, "highest_NQR_line_MHz": 0.497}, "O4": {"Vzz_1e21_V_per_m2": 9.22, "asymmetry": 0.09, "Vzz_axis": "towards a neighbouring P", "isotope": "17O", "quadrupole_coupling_size_MHz": 5.71, "highest_NQR_line_MHz": 1.71}, "O5": {"Vzz_1e21_V_per_m2": 9.07, "asymmetry": 0.05, "Vzz_axis": "towards a neighbouring P", "isotope": "17O", "quadrupole_coupling_size_MHz": 5.61, "highest_NQR_line_MHz": 1.68}, "O6": {"Vzz_1e21_V_per_m2": 8.94, "asymmetry": 0.08, "Vzz_axis": "towards a neighbouring P", "isotope": "17O", "quadrupole_coupling_size_MHz": 5.53, "highest_NQR_line_MHz": 1.66}}}, "structure": {"cell": {"a": 12.385, "b": 9.23, "c": 9.407}, "sites": [["Zr", "8d", 0.1307, 0.226, 0.0479], ["W", "4c", 0, 0.5384, 0.25], ["P", "8d", 0.1433, 0.1169, 0.3947], ["O", "8d", 0.0279, 0.1698, 0.4168], ["O", "8d", 0.0701, 0.3503, 0.8727], ["O", "8d", 0.0939, 0.4263, 0.1602], ["O", "8d", 0.1517, 0.0449, 0.9289], ["O", "8d", 0.1764, 0.1412, 0.239], ["O", "8d", 0.2192, 0.2008, 0.4935]], "relaxed_in": "r²SCAN", "starting_structure": "a calculated one from the Materials Project"}, "ground_state": {"method": "r²SCAN", "program": "dft", "energy_above_hull_meV_per_atom": 5, "magnetic_order": "none"}, "notes_on_the_results": {"notes": ["By Löwdin's projections, O1's p orbital along the axis of Vzz holds 1.55 electrons, and the two across it 1.78 each on average; O4's p orbital along the axis of Vzz holds 1.54 electrons, and the two across it 1.77 each on average; O5's p orbital along the axis of Vzz holds 1.55 electrons, and the two across it 1.77 each on average. These counts move charge from anions to cations, so they compare only between sites with like neighbours, and to about 0.03 electron. In our tests such counts followed large changes of a gradient, but not always those of about 10%.", "Where the asymmetry is near 1, Vzz's sign and axis say little."]}, "run_times": {"this_property": ["r²SCAN single point with electric field gradients (68 atoms, 36 k-points): 30 s on 16 vCPUs (AMD EPYC).", "r²SCAN single point (68 atoms, 36 k-points): 35 s on 16 vCPUs (AMD EPYC).", "Together these used 17 vCPU-minutes."]}}